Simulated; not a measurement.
{"formula": "BeZnSn2As4", "space_group": "I-4", "property": "Seebeck coefficient against doping and temperature", "of": {"carriers": "holes"}, "method": {"name": "Boltzmann equation at a constant relaxation time, on HSE06's bands with spin–orbit coupling, as our own script fitted them to its levels and r²SCAN's", "program": "The DFT code and BoltzTraP2 26.3.1", "known_error": "In our tests on 16 doped crystals with gaps under 1 eV in r²SCAN, it missed 66 measured coefficients by 20 μV/K in the median, and nine in ten by under 70."}, "notes": ["BoltzTraP2 interpolated the bands from 273 k-points that symmetry leaves distinct, and misses further points near the edges by about 1 meV.", "Each mass is that of one parabolic band with as many holes and the same conductivity or Seebeck coefficient.", "The values without an axis are for grains of all orientations side by side.", "While one sign of carrier conducts, the coefficient depends on how the relaxation time changes with energy, and not on its length. The second set of values has scattering in proportion to the density of states, which in doped crystals missed measurements by more, nearly always falling short, and sometimes had the wrong sign.", "Doping only moves the Fermi level in the static crystal's bands, which is crude at 10²¹ per cm³. Phonon drag and polarons are left out, and whether the crystal can be so doped or so heated isn't calculated.", "The remaining notes are on the crystal's structure and ground state.", "With spin–orbit coupling a gap in r²SCAN is usually too narrow, so it needn't be nearer the real one than the gap without."], "caution": "Some of these results are doubtful; see the notes after them.", "values": {"net_doping_per_cm3": [1e+18, 1e+19, 1e+20, 1e+21], "seebeck_coefficient_microvolt_per_K": {"300 K": [392, 221, 93, 36], "600 K": [530, 337, 169, 69], "900 K": [604, 411, 229, 99]}, "seebeck_coefficient_with_scattering_by_density_of_states_microvolt_per_K": {"300 K": [260, 111, 44, 18], "600 K": [409, 224, 92, 34], "900 K": [486, 300, 138, 50]}, "seebeck_coefficient_by_axis_microvolt_per_K": {"a": {"300 K": [385, 217, 93, 36], "600 K": [527, 335, 168, 70], "900 K": [602, 409, 228, 99]}, "c": {"300 K": [409, 230, 93, 36], "600 K": [536, 342, 172, 69], "900 K": [609, 415, 232, 98]}}, "conductivity_over_relaxation_time_1e18_per_ohm_m_s": {"300 K": [0.079, 0.74, 6.7, 57], "600 K": [0.069, 0.68, 6.4, 57], "900 K": [0.065, 0.64, 6.2, 57]}, "conductivity_over_relaxation_time_by_axis_1e18_per_ohm_m_s": {"a": {"300 K": [0.086, 0.78, 7.0, 58], "600 K": [0.072, 0.71, 6.7, 59], "900 K": [0.067, 0.67, 6.4, 58]}, "c": {"300 K": [0.065, 0.64, 6.1, 55], "600 K": [0.062, 0.61, 5.9, 54], "900 K": [0.059, 0.59, 5.8, 54]}}, "undoped_seebeck_coefficient_microvolt_per_K": {"600 K": -364, "900 K": -190}, "undoped_seebeck_coefficient_with_scattering_by_density_of_states_microvolt_per_K": {"600 K": -726, "900 K": -414}, "undoped_seebeck_coefficient_by_axis_microvolt_per_K": {"a": {"600 K": -416, "900 K": -250}, "c": {"600 K": -209, "900 K": -3}}, "undoped_conductivity_over_relaxation_time_1e18_per_ohm_m_s": {"600 K": 7.2e-05, "900 K": 0.0058}, "undoped_conductivity_over_relaxation_time_by_axis_1e18_per_ohm_m_s": {"a": {"600 K": 8.1e-05, "900 K": 0.0066}, "c": {"600 K": 5.5e-05, "900 K": 0.0042}}, "undoped_carriers_of_each_sign_per_cm3": {"600 K": 350000000000000.0, "900 K": 3.4e+16}, "fermi_level_below_the_valence_band_top_eV": {"300 K": [-0.04, 0.03, 0.15, 0.43], "600 K": [-0.16, -0.03, 0.12, 0.42], "900 K": [-0.31, -0.13, 0.08, 0.41]}, "conductivity_mass_in_electron_masses": {"300 K": [0.36, 0.38, 0.42, 0.49], "600 K": [0.41, 0.41, 0.44, 0.49], "900 K": [0.44, 0.44, 0.45, 0.5]}, "seebeck_mass_in_electron_masses": {"300 K": [0.45, 0.53, 0.71, 1.2], "600 K": [0.66, 0.68, 0.79, 1.2], "900 K": [0.8, 0.81, 0.88, 1.2]}, "highest_power_factor_over_relaxation_time_1e10_W_per_m_K2_s": {"300 K": 7.5, "600 K": 28, "900 K": 56}, "doping_at_that_power_factor_per_cm3": {"300 K": 1e+21, "600 K": 1e+21, "900 K": 1e+21}, "seebeck_coefficient_at_that_power_factor_microvolt_per_K": {"300 K": 36, "600 K": 69, "900 K": 99}, "with_a_coefficient_of_at_least_100_microvolt_per_K": {"highest_power_factor_over_relaxation_time_1e10_W_per_m_K2_s": {"300 K": 5.8, "600 K": 24, "900 K": 55}, "doping_at_that_power_factor_per_cm3": {"300 K": 8e+19, "600 K": 4e+20, "900 K": 1e+21}, "seebeck_coefficient_at_that_power_factor_microvolt_per_K": {"300 K": 101, "600 K": 101, "900 K": 101}}, "gap_of_these_bands_eV": 1.09}, "structure": {"cell": {"a": 5.73, "c": 11.554}, "sites": [["Be", "2a", 0, 0, 0], ["Zn", "2c", 0, 0.5, 0.25], ["Sn", "2b", 0, 0, 0.5], ["Sn", "2d", 0, 0.5, 0.75], ["As", "8g", 0.2119, 0.2362, 0.1197]], "relaxed_in": "r²SCAN", "starting_structure": "a calculated one from the Open Quantum Materials Database"}, "ground_state": {"method": "r²SCAN", "program": "dft", "energy_above_hull_meV_per_atom": 5, "magnetic_order": "none"}, "notes_on_the_results": {"notes": ["The bands are r²SCAN's, corrected by a fit to HSE06's own levels at 51 k-points. Near the edges the fit misses a point that is left out of it by about 4 meV, on average.", "The bands have a gap of 1.09 eV, against a gap of 0.69 eV in r²SCAN with spin–orbit coupling.", "Within 0.3 eV of their top, the valence bands have maxima at Γ (one valley) and at Γ (one valley, 0.07 eV lower).", "The undoped values hang on the gap, and the coefficient above all on the assumption that electrons and holes have the same relaxation time. At 600 and 900 K they hold only for a perfect crystal, since a real one's defects can outnumber so few carriers. At 600 K the coefficient can be tens of μV/K off, since the sums count no state over 18 kT from the Fermi level. At 300 K the gap is too wide for the sums to give them.", "The highest power factor is sought among the dopings of 10¹⁷ to 10²¹ per cm³ that give the coefficient the carriers' own sign, and leave the Fermi level within 0.5 eV of the gap. At 300, 600 and 900 K it is still rising at one of those limits. At 300, 600 and 900 K its coefficient is under 100 μV/K in size, so the carriers' own conduction of heat would leave a poor thermoelectric.", "The remaining notes are on the crystal's structure and ground state.", "At its size, the gap in r²SCAN is typically 20 to 40% too narrow, by our tests, and can be under half the real one."]}, "run_times": {"this_property": ["r²SCAN+SOC single point with band energies, 6 runs (8 atoms, 5×5×5 k-mesh): from 10 s (bands at 5 k-points) to 45 s (bands at 131 k-points) on 16 vCPUs (AMD EPYC), summing to 2.4 min.", "Gaussian-process model of a hybrid's correction to the bands, 3 runs: 2 to 3 s each on 4 vCPUs (Intel Xeon), summing to 7 s.", "HSE06+SOC single point with band energies, 2 runs (8 atoms, 16 k-points, light settings): 3.2 min (bands at 20 k-points) and 4.0 min (bands at 26 k-points) on 16 vCPUs (AMD EPYC).", "BoltzTraP2, band interpolation and Boltzmann transport (8 atoms, 16 bands, 273 irreducible k-points): 22 s on 4 vCPUs (Intel Xeon).", "BoltzTraP2, band interpolation and search for valleys (8 atoms, 16 bands, 273 irreducible k-points): 15 s on 4 vCPUs (Intel Xeon).", "Together these used 2.6 vCPU-hours."]}}